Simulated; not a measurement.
{"formula": "U2Pt2In", "space_group": "P4/mbm", "property": "altermagnetism and spin splitting", "method": {"name": "r²SCAN", "program": "dft", "known_error": "Its classing of a given order agreed with a second analysis for all 137 antiferromagnets in our tests, so it is as sure as the calculated order and structure."}, "notes": ["These values belong to the calculated collinear order, which may well not be the real one, and another order would have others.", "The values leave out spin–orbit coupling.", "The remaining notes are on the crystal's structure and ground state.", "A partly filled 5f shell has several states in r²SCAN, and a calculation can end in one that is up to 0.1 eV per atom above the lowest, with another gap and another ranking of the magnetic orders. In our tests, r²SCAN's volumes for metals with moments on uranium ran from 4% too small to 7% too large.", "The moments on uranium are the spins alone, without the orbital moment, which opposes the spin and is usually as large or larger. The real moments on uranium, and their order, may be quite different, and in many such metals they vanish.", "DFT can miss strong correlation in the 5f bands of uranium, so the real states at the Fermi level may be quite different.", "r²SCAN can give a metal moments that are too large, or that the real one lacks, and can choose the wrong order."], "caution": "The crystal's structure or ground state is in some doubt; see the notes after the results.", "structure": {"cell": {"a": 7.784, "c": 3.733}, "sites": [["U", "4g", 0.1721, 0.6721, 0], ["Pt", "4h", 0.3689, 0.8689, 0.5], ["In", "2b", 0, 0, 0.5]], "relaxed_in": "r²SCAN", "starting_structure": "a calculated one from the Materials Project"}, "values": {"is_altermagnet": false, "largest_spin_moment_within_a_sphere_μB": 2.17, "best_other_order_less_best_altermagnet_meV_per_magnetic_atom": -17}, "ground_state": {"method": "r²SCAN", "program": "dft", "energy_above_hull_meV_per_atom": 0, "magnetic_order": "antiferromagnetic"}, "notes_on_the_results": {"notes": ["In the calculated order, spins are opposed in all of the U–U pairs at 3.73 Å and in all at 3.79 Å. The real crystal's pattern can be another.", "It isn't an altermagnet, since a translation takes one spin's atoms to the other's, which makes the two spins' bands the same at every k-point. Of the orders that were searched, the best altermagnet lies 17 meV per U higher. That compares the best order of each sort on the structure and k-points of the search's rougher runs, and so leaves out what each gains by relaxing.", "The remaining notes are on the crystal's structure and ground state.", "In its magnetic order, a distortion shifts atoms by up to 0.01 Å, which is averaged out in the structure that is given."]}}